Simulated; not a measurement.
{"formula": "Na3YCl6", "space_group": "P2_1/c", "property": "band gap", "method": {"name": "HSE06, without phonons or spin–orbit coupling, but for the values that name the coupling", "program": "dft"}, "values": {"band_gap_eV": 6.66, "gap_type": "direct", "valence_top_at": "Γ", "conduction_bottom_at": "Γ", "least_direct_gap_eV": 6.66, "band_gap_with_spin_orbit_eV": 6.64}, "structure": {"cell": {"a": 6.705, "b": 7.228, "c": 11.946, "beta": 122.89}, "sites": [["Na", "2a", 0, 0, 0], ["Na", "4e", 0.2081, 0.0877, 0.7419], ["Y", "2d", 0.5, 0, 0.5], ["Cl", "4e", 0.1112, 0.1802, 0.4311], ["Cl", "4e", 0.2514, 0.6915, 0.4204], ["Cl", "4e", 0.4051, 0.063, 0.2575]], "relaxed_in": "r²SCAN+rVV10", "starting_structure": "a measured one from the Crystallography Open Database"}, "ground_state": {"method": "r²SCAN+rVV10", "program": "dft", "energy_above_hull_meV_per_atom": 5, "band_gap_eV": 5.74, "magnetic_order": "none"}, "notes_on_the_results": {"notes": ["The gap with spin–orbit coupling is HSE06's, less the 0.02 eV that the coupling takes from the gap in r²SCAN on this structure."], "on_the_method": {"known_error": "In our tests on 19 halides to which it gave over 6 eV, HSE06 was 2 eV narrower than the measured gap on average."}}, "run_times": {"this_property": ["HSE06 single point with band energies (20 atoms, 12 k-points, bands at 7 k-points): 34 s on 16 vCPUs (AMD EPYC).", "r²SCAN single point (20 atoms, 24 k-points): 15 s on 4 vCPUs (AMD EPYC).", "r²SCAN single point (20 atoms, 90 k-points): 9 s on 16 vCPUs (AMD EPYC).", "r²SCAN single point with band energies, 2 runs (20 atoms, 24 k-points): 11 s (bands at 24 k-points) and 13 s (bands at 52 k-points) on 16 vCPUs (AMD EPYC).", "r²SCAN+SOC single point with band energies (20 atoms, 24 k-points, with a search for the band edges over many further k-points): 15 s on 16 vCPUs (AMD EPYC).", "Together these used 23 vCPU-minutes.", "Of these, the runs added for a study of the band edges with spin–orbit coupling (methods run: r²SCAN, r²SCAN+SOC) used 14 vCPU-minutes.", "A calculation may also rest on runs that weren't added for it."]}}